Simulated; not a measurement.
{"formula": "Rb7Au5H2", "space_group": "Immm", "property": "optical response and colour of a metal", "method": {"name": "r²SCAN", "program": "dft", "known_error": "In our tests on 21 metals, its reflectance near 633 nm missed the measured one by 4 percentage points in the median, but by 19 to 28 in copper, TiN and AuAl₂, and in an earlier test by 38 in VN."}, "notes": ["The spectrum is that of independent particles, without local fields or spin–orbit coupling. The free electrons' damping isn't calculated, but taken as 0.1 eV. The transitions between bands are smeared by 0.1 eV, and their lifetimes, which would smooth peaks and dips, are left out.", "A reflectance is a flat surface's at normal incidence, and the colour is that of its mirror reflection in daylight. They and ε are means over polarisations. The film is free-standing and has that mean ε, and the sunlight is AM1.5G. The sphere is far smaller than the wavelength, and a value for a range is a mean over photon energy. The dip is the lowest clear local minimum from 390 to 750 nm, and its place is only rough.", "r²SCAN puts the filled d bands of Au too high, so any transitions from them begin too low, in a true metal by some tenths of an eV.", "The lowest plasmon is taken as the first energy at which ε₁ rises through zero with an ε₂ under 2, or under 5 if that zero is sharp. The strongest peak of energy loss can lie far higher."], "structure": {"cell": {"a": 5.953, "b": 8.912, "c": 17.34}, "sites": [["Rb", "2a", 0, 0, 0], ["Rb", "4h", 0, 0.2099, 0.5], ["Rb", "8l", 0, 0.2772, 0.1836], ["Au", "2d", 0.5, 0, 0.5], ["Au", "4i", 0, 0, 0.3297], ["Au", "4j", 0.5, 0, 0.1351], ["H", "4g", 0, 0.3158, 0]], "relaxed_in": "r²SCAN", "starting_structure": "a calculated one, made by putting other elements into a structure from the Materials Project or the Crystallography Open Database and relaxing it with the learned potential PET-OMat"}, "values": {"unscreened_plasma_energy_of_free_electrons_eV": 2.04, "least_unscreened_plasma_energy_over_polarisations_eV": 1.18, "polarisation_of_plasmon_and_onset": "along a", "lowest_plasmon_eV": 1.69, "interband_onset_eV": null, "width_of_clear_window_above_plasmon_eV": 0.0, "reflectance_percent": {"450 nm": 14, "550 nm": 6, "633 nm": 5, "650 nm": 7}, "permittivity_at_633_nm": {"ε1": 1.3, "ε2": 0.95}, "dip_in_reflectance": {"wavelength_nm": 600, "reflectance_percent": 3}, "interband_ε2": {"0.5 eV": 21, "0.75 eV": 9.8, "1 eV": 6.4, "1.25 eV": 2.0, "1.5 eV": 1.2, "2 eV": 0.74, "3 eV": 1.1, "5 eV": 3.3}, "colour_CIELAB": {"L*": 29, "a*": 3, "b*": -24, "C*": 25}, "sunlight_absorbed_by_an_opaque_piece_percent": 69, "daylight_through_a_10_nm_film_percent": 94, "width_of_hyperbolic_range_eV": 0.0, "absorption_of_a_small_sphere_in_water_um2_per_um3": {"400 to 700 nm": 4.2, "700 to 1350 nm": 26}, "mean_interband_ε2_from_800_to_2500_nm": 6.9}, "ground_state": {"method": "r²SCAN", "program": "dft", "energy_above_hull_meV_per_atom": 53, "magnetic_order": "none"}, "notes_on_the_results": {"notes": ["The free electrons' plasma energy is 2.04 eV (2.7 along a, 2.0 along b and 1.2 along c). The plasmon is given for light polarised along a, where the crystal conducts best. With the transitions between bands, the lowest plasmon lies at 1.69 eV, where that polarisation's ε₁ rises through zero and ε₂, with the free electrons' part, is 1.5. By axis, the lowest plasmons are: 1.69 eV along a, 1.43 eV along b and 1.68 eV along c.", "Up to 8 eV, the mean ε₂ of the transitions between bands has a local peak of 5.9 at 3.6 eV. For light polarised along a, the ε₂ of the transitions between bands is already over 1 at 0.3 eV, the lowest energy that is looked at, so no onset is given. But it falls under 1 higher up. Counting only energies below 5 eV, it stays there longest from 1.91 eV, and that stretch ends at 3.06 eV. It is over 1 at the plasmon, so no clear window, in which it would stay under 1, opens there.", "At 633 nm, depending on the polarisation, it reflects 6% along a, 7% along b and 2% along c, a contrast of 4 points by the unrounded values.", "Between 0.5 and 5 eV, a small sphere of it in water absorbs with its most prominent peak at 1.28 eV, where its cross-section for each volume is 54 μm² per μm³ and ε is −3.0 + 2.0i for the polarisation that absorbs most. By 5 eV that cross-section has risen further, to 68. The sphere's plasmon needs ε₁ near −3.5 and a small ε₂.", "From 7.41 eV to 7.76 eV, ε₁ is negative for one polarisation and positive for another, and that is the widest of several such stretches. But to count as hyperbolic it has to be larger in size than ε₂ in both, and no such range is 0.05 eV wide. Within that stretch it comes nearest at 7.60 eV, where ε is 0.80 + 1.1i along a, −0.20 + 1.8i along b and 0.53 + 1.2i along c."]}, "run_times": {"this_property": ["r²SCAN single point with independent-particle optics (14 atoms, 135 k-points, 204 bands, k·p interpolation between the k-points): 5.6 min on 4 vCPUs (Intel Xeon)."]}}